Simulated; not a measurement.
{"material": "Ag(111) on CaF₂(110) (fluorite structure)", "family": "metal films on oxides and halides", "design": {"metal": "Ag(111)", "substrate": "CaF2(110)"}, "interface": "Ag(111) on CaF₂(110) (fluorite structure)", "metal_structure": "fcc", "model": "A clean film on a clean face, at 0 K. It is strained to a common cell with at least six of its atoms to a layer, and never to a smaller one or a multiple of that, even where the two lattices match, so it usually meets the face at many different sites. The work of adhesion is the work to part them, or twice the metal's surface energy if that is less. The contact angle follows from it by the Young–Dupré equation.", "method": "r²SCAN+rVV10 with PAW at 450 eV, in the DFT code. The learned potential PET-MAD searched for the face's reconstruction and the film's placing, and DFT relaxed the lowest that it found, with the ceramic's lower half held and the film's outer layers rigid. There is no dipole correction. Each material's crystal and surface energy, and an insulator's band edges, were calculated once beforehand, and aren't among this design's timed runs.", "check_against_measurements": {"summary": "The work of adhesion was compared with published wetting, mostly read at second hand (Harding 1970, Ogino 1973, Li 1992, Gladkikh 2015, and others). Nearly all is of liquid drops, whose works were divided by 0.78, the median ratio of the liquids' measured tensions to the calculated surface energies. On 46 pairs, changes were 0.73 J/m² off, against 0.84 for predicting none, but changes of substrate alone were no better than predicting none, and Fe, Co and Ni on silica came out about 1 J/m² too low. So the least change is supported only for a change of metal. A single contact angle, fitted to all pairs, does better, at 0.60. Pairs that reacted in the laboratory were left out, though some are allowed here, such as Ti on MgO. The angle was not scored, and the height and the barrier are unchecked. Three pairs that were found later, on Y₂O₃ and BaTiO₃, were missed by 0.4 to 0.6 J/m², and leave those figures nearly as they are. Only 16 of the listed crystals were compared, so the rest are unchecked, as are films of Sb, Bi and compounds.", "properties": {"work of adhesion": {"bar": "missed, with an error in a change of 0.73 J/m² where at most 0.45 was allowed, and 73% of signs right where 80% were needed", "least_change_taken_as_resolved": "0.8 J/m²"}}, "failed": {"a work of adhesion's change between two substrates": "an error in a change of 0.68 J/m², against a bar of 0.45 and 0.60 for predicting no change"}}, "work_of_adhesion_J_per_m2": 0.45, "work_to_part_J_per_m2": 0.45, "work_to_part_before_sides_relax_J_per_m2": 0.48, "work_to_part_by_PET_MAD_J_per_m2": 0.31, "given_back_as_sides_relax_J_per_m2": {"film": 0.02, "ceramic": 0.01}, "contact_angle_degrees": 129, "metal_surface_energy_J_per_m2": 1.24, "ceramic_surface_energy_mean_of_both_faces_J_per_m2": 0.86, "first_layer_above_highest_ceramic_atom_angstrom": 2.75, "first_layer_to_nearest_ceramic_atom": {"Ag–F": {"least_angstrom": 2.74, "mean_angstrom": 3.08, "film_atoms": 11, "film_atoms_near_the_least": 7, "near_means_within_angstrom": 0.35}, "Ag–Ca": {"least_angstrom": 3.11, "mean_angstrom": 3.5, "film_atoms": 11, "film_atoms_near_the_least": 5, "near_means_within_angstrom": 0.35}}, "in_the_top_angstrom_of_a_cell_of_the_bare_face": "2 F and 1 Ca", "area_angstrom2": 83.0, "film_principal_strains": [0.0575, -0.0083], "angle_as_laid_between_film_shortest_in_plane_bond_and_face_shortest_repeat_degrees": 19.5, "k_mesh": [3, 3, 1], "electron_barrier_with_HSE06_edges_eV": 4.55, "ceramic_HSE06_gap_on_its_mesh_eV": 9.53, "barrier_range_over_the_middle_atoms_eV": 0.2, "barrier_definition": "The bulk's HSE06 conduction edge, lined up on the electrostatic potential at the slab's middle atoms, less the slab's r²SCAN+rVV10 Fermi level. The range is the span of those atoms' line-ups. That span is between single sites of a thin, relaxed slab, and isn't the mean's error. In 173 test designs the innermost atoms alone moved the mean by at most about 0.25 eV.", "bulk_HSE06_and_r2SCAN_edges_seconds_on_16_CPUs": 4, "structure_relaxed_by_PET_MAD": {"cell_angstrom": [[7.66, 0.0, 0.0], [0.0, 10.832, 0.0], [0.0, 0.0, 28.495]], "elements": ["F", "F", "F", "F", "F", "F", "F", "F", "Ca", "Ca", "Ca", "Ca", "F", "F", "F", "F", "F", "F", "F", "F", "Ca", "Ca", "Ca", "Ca", "F", "F", "F", "F", "F", "F", "F", "F", "Ca", "Ca", "Ca", "Ca", "F", "F", "F", "F", "F", "F", "F", "F", "Ca", "Ca", "Ca", "Ca", "F", "F", "F", "F", "F", "F", "F", "F", "Ca", "Ca", "Ca", "Ca", "Ag", "Ag", "Ag", "Ag", "Ag", "Ag", "Ag", "Ag", "Ag", "Ag", "Ag", "Ag", "Ag", "Ag", "Ag", "Ag", "Ag", "Ag", "Ag", "Ag", "Ag", "Ag", "Ag", "Ag", "Ag", "Ag", "Ag", "Ag", "Ag", "Ag", "Ag", "Ag", "Ag", "Ag", "Ag", "Ag", "Ag", "Ag", "Ag", "Ag", "Ag", "Ag", "Ag", "Ag"], "positions_angstrom": [[1.915, 4.127, 5.501], [1.915, 9.543, 5.501], [5.745, 4.127, 5.501], [5.745, 9.543, 5.501], [1.915, 1.294, 5.5], [1.915, 6.711, 5.5], [5.744, 1.294, 5.5], [5.744, 6.711, 5.5], [7.659, 0.002, 5.657], [7.659, 5.419, 5.657], [3.83, 0.002, 5.657], [3.83, 5.419, 5.657], [7.659, 1.362, 7.443], [7.659, 6.778, 7.443], [3.83, 1.362, 7.443], [3.83, 6.778, 7.443], [7.66, 4.058, 7.443], [7.66, 9.474, 7.443], [3.83, 4.058, 7.443], [3.83, 9.474, 7.443], [1.915, 2.71, 7.361], [1.915, 8.126, 7.361], [5.745, 2.71, 7.361], [5.745, 8.126, 7.361], [1.915, 4.062, 9.341], [1.915, 9.478, 9.341], [5.745, 4.062, 9.341], [5.745, 9.478, 9.341], [1.915, 1.354, 9.341], [1.915, 6.77, 9.341], [5.745, 1.354, 9.341], [5.745, 6.77, 9.341], [0.0, 0.0, 9.342], [0.0, 5.416, 9.342], [3.83, 0.0, 9.342], [3.83, 5.416, 9.342], [7.651, 1.358, 11.283], [7.671, 6.779, 11.266], [3.83, 1.369, 11.281], [3.834, 6.774, 11.282], [7.663, 4.052, 11.274], [7.65, 9.471, 11.277], [3.836, 4.057, 11.294], [3.834, 9.473, 11.263], [1.912, 2.709, 11.309], [1.919, 8.13, 11.295], [5.748, 2.709, 11.312], [5.746, 8.121, 11.306], [1.92, 4.13, 13.281], [1.92, 9.524, 13.23], [5.781, 4.081, 13.283], [5.715, 9.494, 13.27], [1.888, 1.326, 13.271], [1.932, 6.766, 13.267], [5.737, 1.291, 13.296], [5.776, 6.717, 13.253], [7.657, -0.014, 13.069], [7.677, 5.426, 13.054], [3.817, -0.004, 13.055], [3.846, 5.425, 13.077], [6.943, 6.767, 16.014], [11.829, 5.794, 16.148], [9.075, 4.783, 15.971], [7.66, 9.695, 16.095], [4.892, 8.754, 15.889], [9.747, 7.744, 15.803], [8.381, 12.69, 15.957], [5.599, 11.72, 15.926], [10.426, 10.68, 16.065], [6.261, 14.669, 15.882], [11.148, 13.654, 15.987], [8.711, 6.488, 18.264], [5.908, 5.463, 18.343], [10.744, 4.465, 18.353], [9.366, 9.388, 18.338], [6.563, 8.409, 18.34], [11.463, 7.506, 18.299], [10.07, 12.376, 18.329], [7.291, 11.414, 18.312], [12.188, 10.419, 18.286], [7.966, 14.342, 18.279], [5.205, 13.369, 18.281], [10.388, 6.149, 20.642], [7.603, 5.164, 20.642], [4.817, 4.18, 20.642], [11.084, 9.103, 20.642], [8.299, 8.118, 20.642], [5.514, 7.134, 20.642], [11.781, 12.058, 20.642], [8.995, 11.073, 20.642], [6.21, 10.088, 20.642], [9.692, 14.027, 20.642], [6.906, 13.042, 20.642], [7.138, 6.805, 22.995], [12.013, 5.821, 22.995], [9.227, 4.836, 22.995], [7.835, 9.76, 22.995], [5.049, 8.775, 22.995], [9.924, 7.79, 22.995], [8.531, 12.714, 22.995], [5.746, 11.729, 22.995], [10.62, 10.744, 22.995], [6.442, 14.684, 22.995], [11.316, 13.699, 22.995]]}, "structure_relaxed_by_DFT": {"cell_angstrom": [[7.66, 0.0, 0.0], [0.0, 10.832, 0.0], [0.0, 0.0, 28.495]], "elements": ["F", "F", "F", "F", "F", "F", "F", "F", "Ca", "Ca", "Ca", "Ca", "F", "F", "F", "F", "F", "F", "F", "F", "Ca", "Ca", "Ca", "Ca", "F", "F", "F", "F", "F", "F", "F", "F", "Ca", "Ca", "Ca", "Ca", "F", "F", "F", "F", "F", "F", "F", "F", "Ca", "Ca", "Ca", "Ca", "F", "F", "F", "F", "F", "F", "F", "F", "Ca", "Ca", "Ca", "Ca", "Ag", "Ag", "Ag", "Ag", "Ag", "Ag", "Ag", "Ag", "Ag", "Ag", "Ag", "Ag", "Ag", "Ag", "Ag", "Ag", "Ag", "Ag", "Ag", "Ag", "Ag", "Ag", "Ag", "Ag", "Ag", "Ag", "Ag", "Ag", "Ag", "Ag", "Ag", "Ag", "Ag", "Ag", "Ag", "Ag", "Ag", "Ag", "Ag", "Ag", "Ag", "Ag", "Ag", "Ag"], "positions_angstrom": [[1.915, 4.127, 5.501], [1.915, 9.543, 5.501], [5.745, 4.127, 5.501], [5.745, 9.543, 5.501], [1.915, 1.294, 5.5], [1.915, 6.711, 5.5], [5.744, 1.294, 5.5], [5.744, 6.711, 5.5], [7.659, 0.002, 5.657], [7.659, 5.419, 5.657], [3.83, 0.002, 5.657], [3.83, 5.419, 5.657], [7.659, 1.362, 7.443], [7.659, 6.778, 7.443], [3.83, 1.362, 7.443], [3.83, 6.778, 7.443], [7.66, 4.058, 7.443], [7.66, 9.474, 7.443], [3.83, 4.058, 7.443], [3.83, 9.474, 7.443], [1.915, 2.71, 7.361], [1.915, 8.126, 7.361], [5.745, 2.71, 7.361], [5.745, 8.126, 7.361], [1.915, 4.062, 9.341], [1.915, 9.478, 9.341], [5.745, 4.062, 9.341], [5.745, 9.478, 9.341], [1.915, 1.354, 9.341], [1.915, 6.77, 9.341], [5.745, 1.354, 9.341], [5.745, 6.77, 9.341], [0.0, 0.0, 9.342], [0.0, 5.416, 9.342], [3.83, 0.0, 9.342], [3.83, 5.416, 9.342], [7.65, 1.36, 11.252], [7.669, 6.779, 11.24], [3.831, 1.364, 11.249], [3.826, 6.774, 11.248], [7.656, 4.056, 11.248], [7.654, 9.473, 11.245], [3.837, 4.056, 11.258], [3.83, 9.472, 11.237], [1.912, 2.707, 11.311], [1.916, 8.127, 11.307], [5.745, 2.707, 11.318], [5.744, 8.125, 11.306], [1.915, 4.137, 13.202], [1.913, 9.532, 13.178], [5.763, 4.093, 13.229], [5.724, 9.512, 13.194], [1.898, 1.314, 13.194], [1.924, 6.752, 13.214], [5.735, 1.29, 13.224], [5.758, 6.708, 13.179], [7.657, -0.009, 13.05], [7.664, 5.427, 13.041], [3.82, -0.005, 13.04], [3.834, 5.422, 13.053], [6.949, 6.774, 16.008], [11.834, 5.796, 16.12], [9.066, 4.795, 15.987], [7.654, 9.709, 16.072], [4.879, 8.762, 15.922], [9.749, 7.75, 15.848], [8.362, 12.681, 15.969], [5.584, 11.711, 15.939], [10.427, 10.702, 16.056], [6.263, 14.67, 15.906], [11.142, 13.664, 15.982], [8.698, 6.484, 18.253], [5.903, 5.465, 18.305], [10.746, 4.466, 18.31], [9.361, 9.385, 18.297], [6.561, 8.412, 18.3], [11.458, 7.492, 18.274], [10.067, 12.382, 18.296], [7.287, 11.406, 18.283], [12.174, 10.413, 18.267], [7.962, 14.337, 18.258], [5.199, 13.364, 18.258], [10.394, 6.144, 20.568], [7.609, 5.16, 20.568], [4.823, 4.175, 20.568], [11.09, 9.099, 20.568], [8.305, 8.114, 20.568], [5.52, 7.129, 20.568], [11.787, 12.053, 20.568], [9.001, 11.068, 20.568], [6.216, 10.083, 20.568], [9.698, 14.022, 20.568], [6.912, 13.038, 20.568], [7.144, 6.801, 22.92], [12.019, 5.816, 22.92], [9.234, 4.831, 22.92], [7.841, 9.755, 22.92], [5.056, 8.77, 22.92], [9.93, 7.786, 22.92], [8.537, 12.709, 22.92], [5.752, 11.725, 22.92], [10.626, 10.74, 22.92], [6.448, 14.679, 22.92], [11.322, 13.694, 22.92]]}, "run_times": ["search of a film's placings with PET-MAD (104 atoms): 46 s on 16 vCPUs (AMD EPYC).", "r²SCAN+rVV10 relaxation of a slab, 5 runs (44 to 104 atoms): 41 to 221 s each on 16 vCPUs (AMD EPYC).", "r²SCAN+rVV10 levels of a slab (104 atoms): 67 s on 16 vCPUs (AMD EPYC)."]}